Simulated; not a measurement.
{"material": "amorphous Sb₄₃Ag₇Se₅₀", "nominal_atomic_percent": {"Ag": 7.0, "Sb": 43.0, "Se": 50.0}, "how_its_cells_were_made": "The learned potential PET-MAD-S 1.6 cooled 6 melts of about 100 atoms (starting temperature 1000 to 1100 K) at 8.1 to 8.8 K/ps, under 1 GPa and with its pressure corrected to DFT's, to 45% of their starting temperature, and then to 300 K in a few ps. VASP, in r²SCAN+rVV10 without spin, then relaxed each glass's atoms and volume at 0 K. The melts were cooled under a load, which was chosen to bring six trial glasses near their measured densities. So fast a quench leaves more disorder than a real glass has, and the composition may really crystallise or unmix.", "cells": 6, "density": {"method": "The volume that VASP's r²SCAN+rVV10 gave after the learned potential's quench.", "known_error": "It was about 4% under the measured density in 32 chalcogenide glasses and films.", "g_per_cm3": 5.54}, "thermal_conductivity": {"method": "Calculated by the harmonic theory of Allen and Feldman, in r²SCAN+rVV10 without spin, by our plane-wave PAW DFT code. That relaxed each cell's atoms again at its volume, to 0.003 eV/Å, and found its force constants by perturbation theory, at 420 eV and Γ. They were interpolated to 4×4×4 wavevectors, with the long-ranged forces of the Born charges. A mode's diffusivity sums its couplings to the others by the heat flux, and we gave that sum's delta function a Gaussian's standard deviation of 0.31 to 0.33 meV, which is four spacings of the lower half of the modes. The modes have Bose–Einstein statistics, and the structure is frozen at every temperature. Anharmonicity, the long free paths of sound waves, any electrons' heat and a film's interfaces are left out.", "known_error": "It usually reads low, and it failed its check on changes. For about 35 chalcogenide glasses and films at room temperature, it gave a median of about 0.75 of the measured value, and 0.6 to 1.15 for eight in ten. Most bulk selenides read about 0.7, as did Ge₂Sb₂Te₅, the best-measured film, while one laboratory's films and two Te-rich glasses mostly read high. It followed the changes among bulk Ge–Ga–Se glasses, but among like tellurides it did worse than assuming none. Other temperatures are unchecked, and many such glasses soften or crystallise below 600 K.", "numerical_tests": "In tests on about ten chalcogenide cells, another k-point moved the value at 300 K by up to 4%, and the recommended 500 eV by about 1% at most. Leaving out the Born charges' forces lowered it by 2 to 6%. VASP's force constants, with our own sum, gave 7% more in one cell. Twice the atoms moved GeSe₂'s by −1 ± 3%.", "at_300_k_w_per_m_k": 0.174, "its_standard_error_over_the_cells": 0.005, "by_cell_at_300_k_w_per_m_k": {"1": 0.181, "2": 0.172, "3": 0.161, "4": 0.172, "5": 0.193, "6": 0.164}, "thermal_diffusivity_at_300_k_mm2_per_s": 0.129, "by_temperature_w_per_m_k": {"100 K": 0.157, "150 K": 0.167, "200 K": 0.171, "250 K": 0.173, "300 K": 0.174, "400 K": 0.175, "500 K": 0.175, "600 K": 0.176}}, "minimum_thermal_conductivity": {"method": "Cahill and Pohl's formula, for comparison, with the speeds of sound from Voigt's averages of VASP's r²SCAN+rVV10 elastic constants. For those a learned potential proposed how the ions follow a strain.", "known_error": "It reads high. For about 35 chalcogenides, the value at 300 K was a median 1.3 times the measured one, and 1.1 to 2.1 for eight in ten. Such cells' Young's moduli average about 14% under the measured ones, so the speeds are probably a little low.", "longitudinal_and_transverse_speeds_km_per_s": [2.39, 1.23], "at_300_k_w_per_m_k": 0.28, "at_high_temperature_w_per_m_k": 0.28}, "thermodynamics": {"method": "Our harmonic sums over the same r²SCAN+rVV10 modes of our DFT code, at constant volume.", "known_error": "They weren't checked against measurements. They leave out anharmonicity, expansion, the glass transition and the configurational entropy.", "heat_capacity_j_per_g_k": {"100 K": 0.197, "150 K": 0.223, "200 K": 0.234, "250 K": 0.24, "300 K": 0.243, "400 K": 0.247, "500 K": 0.248, "600 K": 0.249}, "vibrational_entropy_at_300_k_j_per_k_and_mole_of_atoms": 46.2, "zero_point_energy_mev_per_atom": 20.8}, "vibrations": {"method": "Our sums over the same harmonic r²SCAN+rVV10 modes and Allen–Feldman diffusivities of our DFT code, with the cells pooled. A participation ratio is 1 where all atoms share a mode's energy equally.", "known_error": "They weren't checked against measurements. In four cells of various glasses, VASP's wavenumbers agreed within about 5 cm⁻¹ (root mean square). So small a cell describes the lowest band poorly, and overstates a localised mode's participation ratio.", "columns": ["per cent of the modes", "their mean diffusivity in mm²/s", "per cent of the conductivity at 300 K", "their mean participation ratio at Γ", "per cent of the infrared intensity at Γ, by the Born charges of every cell"], "by_wavenumber_per_cm": {"0 to 20": [3.0, 0.438, 10.4, 0.31, 0.6], "20 to 40": [11.1, 0.268, 23.7, 0.43, 2.7], "40 to 60": [13.5, 0.198, 21.3, 0.47, 5.0], "60 to 80": [12.7, 0.15, 15.1, 0.45, 6.5], "80 to 100": [10.5, 0.113, 9.4, 0.39, 7.8], "100 to 120": [7.2, 0.075, 4.2, 0.25, 9.5], "120 to 140": [5.2, 0.054, 2.1, 0.16, 11.4], "140 to 160": [7.5, 0.058, 3.3, 0.18, 14.8], "160 to 180": [8.3, 0.058, 3.7, 0.21, 15.9], "180 to 200": [8.9, 0.056, 3.7, 0.21, 14.8], "200 to 220": [9.1, 0.04, 2.7, 0.18, 8.2], "220 to 240": [2.7, 0.015, 0.3, 0.09, 2.0], "240 to 260": [0.3, 0.004, 0.0, 0.02, 0.9]}}, "dielectric_response": {"method": "Perturbation theory in r²SCAN+rVV10 by our DFT code, on one shifted k-point, with the ions' part from the harmonic modes at Γ. One soft mode can dominate that part in a cell, so these are medians over every cell.", "known_error": "These weren't checked against measurements, and defect levels in a quenched cell's gap can inflate them. In 99 chalcogenide cells the electronic constant was a median 6% above that of a method in VASP, and the static one 9%. In every cell, the program warned that the k-points may be too few for this response.", "electronic_dielectric_constant": 13.5, "static_dielectric_constant": 32.5, "mean_born_charges_e": {"Ag": 1.06, "Sb": 2.43, "Se": -2.25}}, "run_times": ["r²SCAN+rVV10 relaxation, perturbation theory with a field and Allen–Feldman sums in our DFT code, 6 runs (100 atoms): 3,737 to 4,596 s each on 16 vCPUs (AMD EPYC)."]}